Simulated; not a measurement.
{"formula": "SrIn2As", "space_group": "Amm2", "property": "electric field gradients and quadrupole couplings", "method": {"name": "r²SCAN+rVV10", "program": "dft", "known_error": "In our tests on 74 crystals, 83 quadrupole couplings of various elements lay typically 10% from the measured ones, and within 25% four times in five, though small ones can be far off."}, "notes": ["The gradients are for atoms at rest. Vzz is the tensor's principal value of largest size. A coupling is the size of eQVzz/h, for the isotope's tabulated quadrupole moment Q (Stone, IAEA, INDC(NDS)-0833, 2021). A site's number counts its element's sites in the structure's order.", "Spin–orbit coupling is left out, which can move the gradients at and beside In. In our tests it moved some heavy elements' by next to nothing, and Bi's in Bi₂Se₃ by over half.", "At Sr, In1 and In2, a coarser mesh of k-points may change the gradient by up to a quarter, or by 0.04 × 10²¹ V/m² where it is small."], "caution": "Some of these results are doubtful; see the notes after them.", "structure": {"cell": {"a": 4.006, "b": 4.72, "c": 11.79}, "sites": [["Sr", "2a", 0, 0, 0], ["In", "2a", 0, 0, 0.2832], ["In", "2b", 0.5, 0, 0.7004], ["As", "2b", 0.5, 0, 0.46]], "relaxed_in": "r²SCAN+rVV10", "starting_structure": "a calculated one from the Alexandria database"}, "values": {"sites": {"Sr": {"Vzz_1e21_V_per_m2": 6.66, "asymmetry": 0.26, "isotope": "87Sr", "quadrupole_coupling_size_MHz": 49.1, "highest_NQR_line_MHz": 8.14}, "In1": {"Vzz_1e21_V_per_m2": -4.2, "asymmetry": 0.83, "isotope": "115In", "quadrupole_coupling_size_MHz": 78.4, "highest_NQR_line_MHz": 12.3}, "In2": {"Vzz_1e21_V_per_m2": 1.75, "asymmetry": 0.57, "isotope": "115In", "quadrupole_coupling_size_MHz": 32.6, "highest_NQR_line_MHz": 5.28}, "As": {"Vzz_1e21_V_per_m2": 15.8, "asymmetry": 0.81, "Vzz_axis": "along c (towards a neighbouring In)", "isotope": "75As", "quadrupole_coupling_size_MHz": 119, "highest_NQR_line_MHz": 65.7}}}, "ground_state": {"method": "r²SCAN+rVV10", "program": "dft", "energy_above_hull_meV_per_atom": 132, "magnetic_order": "none"}, "notes_on_the_results": {"notes": ["By Löwdin's projections, As's p orbital along the axis of Vzz holds 1.10 electrons, and the two across it 1.34 each on average. These counts move charge from anions to cations, so they compare only between sites with like neighbours, and to about 0.03 electron. In our tests such counts followed large changes of a gradient, but not always those of about 10%.", "Where the asymmetry is near 1, Vzz's sign and axis say little."]}, "run_times": {"this_property": ["r²SCAN+rVV10 single point with electric field gradients, 2 runs (4 atoms): 19 s (3,672 k-points) and 63 s (9,000 k-points) on 16 vCPUs.", "r²SCAN+rVV10 single point (4 atoms, 1,920 k-points): 12 s on 16 vCPUs (AMD EPYC).", "Together these used 25 vCPU-minutes."]}}